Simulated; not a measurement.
{"formula": "BaCdPF", "space_group": "P4/nmm", "property": "electronic permittivity and Born charges", "method": {"name": "HSE06 perturbation theory, with the ions held, on the structure from r²SCAN", "program": "dft", "known_error": "In our tests of HSE06 on 19 crystals without moments, the electronic permittivity was typically 2% from the measured one, and at worst 35% too low."}, "notes": ["The indices and the reflectance, at normal incidence, hold well below the gap and above the vibrations, and the polarisability is by Clausius and Mossotti's relation. A single permittivity is a mean over directions, and the single index and the reflectance follow from the mean electronic permittivity. The principal indices are listed lowest first, and the birefringence is their spread.", "Tensors have x along a and y in the plane of a and b, and a Born tensor is that of the atom at its site's listed position, with a row for each direction of the field.", "The structure's stability wasn't tested in HSE06.", "The remaining notes are on the crystal's structure and ground state.", "The gap in r²SCAN is typically 20 to 30% too narrow, by our tests."], "caution": "Some of these results are doubtful; see the notes after them.", "values": {"electronic_permittivity": 6.28, "refractive_index": 2.51, "principal_refractive_indices": [2.118, 2.678, 2.678], "birefringence": 0.56, "reflectance_below_the_gap": 0.184, "electronic_polarisability_Å3_per_formula_unit": 13.7, "electronic_permittivity_tensor": [[7.17, 0, 0], [0, 7.17, 0], [0, 0, 4.49]], "born_charges_e": [{"site": "Ba", "mean": 3.05, "tensor": [[2.79, 0, 0], [0, 2.79, 0], [0, 0, 3.57]]}, {"site": "Cd", "mean": 1.66, "tensor": [[2.19, 0, 0], [0, 2.19, 0], [0, 0, 0.6]]}, {"site": "P", "mean": -2.89, "tensor": [[-3.51, 0, 0], [0, -3.51, 0], [0, 0, -1.64]]}, {"site": "F", "mean": -1.83, "tensor": [[-1.48, 0, 0], [0, -1.48, 0], [0, 0, -2.52]]}]}, "structure": {"origin_choice": 2, "cell": {"a": 4.347, "c": 9.529}, "sites": [["Ba", "2c", 0.25, 0.25, 0.3419], ["Cd", "2a", 0.75, 0.25, 0], ["P", "2c", 0.25, 0.25, 0.831], ["F", "2b", 0.75, 0.25, 0.5]], "relaxed_in": "r²SCAN", "starting_structure": "a calculated one from the Materials Project"}, "ground_state": {"method": "r²SCAN", "program": "dft", "energy_above_hull_meV_per_atom": 0, "magnetic_order": "none"}, "notes_on_the_results": {"notes": ["Where the gap without exact exchange is narrow or closed, as it is here, HSE06's electronic permittivity can be far off."]}, "run_times": {"this_property": ["HSE06 single point (8 atoms, 75 k-points): 15 s on 16 vCPUs (AMD EPYC).", "HSE06 DFPT permittivity and Born charges with their ground state (8 atoms, 75 k-points, 600-point k-mesh for the field's response in a reduced basis, 1,176-point k-mesh for the sum of the electric susceptibility, 18-point k-mesh for the exact exchange in that response): 8.7 min on 32 vCPUs (AMD EPYC).", "Together these used 4.7 vCPU-hours."]}}